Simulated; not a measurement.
{"formula": "Mg2Pd3Cu", "space_group": "P-3m1", "property": "electric field gradients and quadrupole couplings", "method": {"name": "r²SCAN", "program": "our DFT code", "known_error": "In our tests on 74 crystals, 83 quadrupole couplings of various elements lay typically 10% from the measured ones, and within 25% four times in five, though small ones can be far off."}, "notes": ["The gradients are for atoms at rest. Vzz is the tensor's principal value of largest size. A coupling is the size of eQVzz/h, for the isotope's tabulated quadrupole moment Q (Stone, IAEA, INDC(NDS)-0833, 2021). A site's number counts its element's sites in the structure's order."], "caution": "Some of these results are doubtful; see the notes after them.", "values": {"sites": {"Mg": {"Vzz_1e21_V_per_m2": 0.12, "asymmetry": 0.0, "isotope": "25Mg", "quadrupole_coupling_size_MHz": 0.598, "highest_NQR_line_MHz": 0.179}, "Pd1": {"Vzz_1e21_V_per_m2": -5.18, "asymmetry": 0.0, "isotope": "105Pd", "quadrupole_coupling_size_MHz": 82.6, "highest_NQR_line_MHz": 24.8}, "Pd2": {"Vzz_1e21_V_per_m2": 2.84, "asymmetry": 0.0, "isotope": "105Pd", "quadrupole_coupling_size_MHz": 45.3, "highest_NQR_line_MHz": 13.6}, "Cu": {"Vzz_1e21_V_per_m2": -0.29, "asymmetry": 0.0, "Vzz_axis": "along c (towards a neighbouring Pd)", "isotope": "63Cu", "quadrupole_coupling_size_MHz": 1.52, "highest_NQR_line_MHz": 0.762}}}, "structure": {"cell": {"a": 4.359, "c": 5.333}, "sites": [["Mg", "2d", "1/3", "2/3", 0.1768], ["Pd", "1a", 0, 0, 0], ["Pd", "2d", "1/3", "2/3", 0.6664], ["Cu", "1b", 0, 0, 0.5]], "relaxed_in": "r²SCAN", "starting_structure": "a calculated one from the Alexandria database"}, "ground_state": {"method": "r²SCAN", "program": "our DFT code", "energy_above_hull_meV_per_atom": 0, "magnetic_order": "none"}, "notes_on_the_results": {"notes": ["At Cu, a coarser mesh of k-points changes the gradient by 13%.", "By Löwdin's projections, Cu's d orbitals hold 9.82 electrons, and dxy + dx²−y² − (dxz + dyz)/2 − dz² is +0.01, with z along the axis of Vzz. These counts move charge from anions to cations, so they compare only between sites with like neighbours, and to about 0.03 electron. A positive imbalance makes Vzz more positive, but uneven p orbitals, which aren't counted, often outweigh it.", "The gradient at Pd1 and Pd2 is what is left of large parts that cancel. In our repeats of gradients over 0.3 × 10²¹ V/m² that passed our other checks, our DFT code's and VASP's sizes differed by over a quarter at 3 of 36 sites of Pd and 12 of 55 of Pt.", "At Mg, Pd1 and Pd2, a coarser mesh of k-points may change the gradient by up to a quarter, or by 0.04 × 10²¹ V/m² where it is small."]}, "run_times": {"this_property": ["Our DFT code, r²SCAN single point with electric field gradients (6 atoms, 5,808 k-points): 18 s on 16 vCPUs (AMD EPYC).", "Our DFT code, r²SCAN single point with electric field gradients (6 atoms, 2,304 k-points): 22 s on 4 vCPUs (AMD EPYC).", "Our DFT code, r²SCAN single point (6 atoms, 1,152 k-points): 20 s on 4 vCPUs (AMD EPYC).", "Together these used 7.6 vCPU-minutes."]}}